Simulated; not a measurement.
{"formula": "Sr3Zn9Al2", "space_group": "Immm", "property": "relaxed structure and formation energy", "method": {"name": "r²SCAN", "program": "dft", "known_error": "On alloys and other crystals with few anions or none in our tests, it missed measured formation enthalpies by 0.05 eV per atom and volumes by 1.5% on average. Its competing phases and elements may have used any of our builds. Put on one zero, their energies agreed within 0.13 meV per atom in nine of ten, but about one magnetic run in fifty ended in another state."}, "notes": ["A learned potential took the relaxation's first steps, and DFT finished it. No distortion of lower symmetry was looked for, except any that an order of spins or orbitals brings, so the crystal may be unstable against one.", "The hull is built from a list of measured and predicted phases of these elements, in the same method. Most of those were relaxed by a learned potential and then loosely by DFT, which in a few left the potential's cell as it was.", "The states at the Fermi level are averaged over about 0.1 eV.", "A label such as Sr1 counts that element's sites, in the structure's order.", "The formation energy is relative to fcc Sr (ferromagnetic in r²SCAN, unlike the real metal; the moments lower that metal by about 8 meV per Sr atom), hcp Zn and fcc Al.", "Our list of phases has no other structure of this formula, so none was compared."], "values": {"formation_energy_eV_per_atom": -0.224, "energy_above_hull_meV_per_atom": 57, "cohesive_energy_eV_per_atom": 2.07, "band_gap_eV": 0.0, "states_at_fermi_level_per_eV_per_atom": 0.38, "unenhanced_sommerfeld_coefficient_mJ_per_K2_per_mol_of_atoms": 0.89, "density_g_per_cm3": 5.33, "volume_Å3_per_atom": 20.14, "magnetic_order": "none", "dimensions_of_bonding": 3, "is_polar": false, "nearest_neighbours_Å": {"Zn–Zn": 2.59, "Zn–Al": 2.65, "Sr–Zn": 3.15}, "neighbours": {"Sr1": "12 Zn (4 at 3.25 and 8 at 3.43 Å), 4 Al at 3.71 Å and 2 Sr at 3.89 Å", "Sr2": "14 Zn at 3.15 to 3.59 Å, 2 Al at 3.31 Å and 1 Sr at 3.89 Å", "Zn1": "4 Zn at 2.69 Å, 4 Al at 2.90 Å and 4 Sr at 3.46 Å", "Zn2": "4 Zn (2 at 2.59, 1 at 2.69 and 1 at 2.82 Å), 2 Al at 2.73 Å and 4 Sr (2 at 3.21, 1 at 3.25 and 1 at 3.59 Å) [1 more Zn at 3.29 Å]", "Zn3": "4 Zn (2 at 2.59, 1 at 2.82 and 1 at 3.02 Å), 1 Al at 2.65 Å and 5 Sr (2 at 3.15, 2 at 3.43 and 1 at 3.46 Å)", "Al": "8 Zn (2 at 2.65, 4 at 2.73 and 2 at 2.90 Å) and 4 Sr (2 at 3.31 and 2 at 3.71 Å)"}, "shortest_distances_of_other_pairs_Å": {"Al–Al": 3.84}, "lowest_mixture_of_other_formulas": [{"formula": "SrZn5", "space_group": "Pnma", "share_of_atoms": 0.429, "formation_energy_eV_per_atom": -0.26, "structure_is_from": "the Materials Project"}, {"formula": "SrZn2Al2", "space_group": "I4/mmm", "share_of_atoms": 0.357, "formation_energy_eV_per_atom": -0.329, "structure_is_by_analogy": true}, {"formula": "SrZn2", "space_group": "Imma", "share_of_atoms": 0.214, "formation_energy_eV_per_atom": -0.246, "structure_is_from": "the Materials Project"}], "energy_above_that_mixture_meV_per_atom": 57}, "structure": {"cell": {"a": 4.344, "b": 9.862, "c": 13.161}, "sites": [["Sr", "2a", 0, 0, 0], ["Sr", "4i", 0, 0, 0.2953], ["Zn", "2d", 0.5, 0, 0.5], ["Zn", "8l", 0, 0.2846, 0.1249], ["Zn", "8l", 0, 0.3467, 0.3339], ["Al", "4h", 0, 0.1946, 0.5]], "relaxed_in": "r²SCAN", "before_relaxation": {"source": "a calculated one from the Alexandria database", "space_group": "Immm", "cell": {"a": 4.414, "b": 9.873, "c": 13.366}, "sites": [["Sr", "2a", 0, 0, 0], ["Sr", "4i", 0, 0, 0.2985], ["Zn", "2d", 0.5, 0, 0.5], ["Zn", "8l", 0, 0.2846, 0.1263], ["Zn", "8l", 0, 0.3537, 0.3352], ["Al", "4h", 0, 0.1994, 0.5]]}}, "notes_on_the_results": {"notes": ["No lower state came from starting with parallel spins."]}, "run_times": {"relaxation_and_ground_state": ["The learned potential PET-MAD, first guess at the structure, which DFT may not use (14 atoms): 11 s on 4 vCPUs (AMD EPYC).", "r²SCAN single point, 2 runs (14 atoms): 11 s (135 k-points, light settings) and 14 s (40 k-points, spin-polarised) on 4 vCPUs (AMD EPYC).", "r²SCAN single point, 3 runs (14 atoms): from 9 s (135 k-points, spin-polarised, light settings) to 12 s (324 k-points) on 16 vCPUs (AMD EPYC), summing to 32 s.", "r²SCAN relaxation, 2 runs (14 atoms): 13 s (135 k-points, 6 steps) and 31 s (324 k-points, 7 steps) on 16 vCPUs (AMD EPYC).", "r²SCAN single point with band energies (14 atoms, 160 k-points, bands at 148 k-points): 16 s on 16 vCPUs (AMD EPYC).", "Together these used 27 vCPU-minutes."]}}